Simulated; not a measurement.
{"formula": "LiNi2P3O10", "space_group": "P2_1/m", "property": "electric field gradients and quadrupole couplings", "method": {"name": "r²SCAN+U (U = 2.4 eV on Ni)", "program": "our DFT code", "known_error": "In our tests on 74 crystals, none a known magnet or with a U, 83 quadrupole couplings lay typically 10% from the measured ones, but small ones can be far off, and in four salts with nearly degenerate d orbitals Fe's Mössbauer splittings were mostly 1.6 to 3 times too large."}, "notes": ["The gradients are for atoms at rest. Vzz is the tensor's principal value of largest size. A coupling is the size of eQVzz/h, for the isotope's tabulated quadrupole moment Q (Stone, IAEA, INDC(NDS)-0833, 2021). A site's number counts its element's sites in the structure's order.", "The gradient at Ni is less sure than the known error says. In our repeats of gradients over 0.3 × 10²¹ V/m² that passed our other checks, our DFT code's and VASP's sizes differed by over a quarter at 17 of 48 sites of Ni and 12 of 44 of Ir, against 4% of all others.", "The gradients are those of the magnetic state, whose order, uneven filling of the orbitals or slight distortion can give a site a gradient or an asymmetry that the structure's symmetry forbids. Where it makes a site's atoms differ, the largest is given. An NQR line leaves out the hyperfine field of that order, which would split it.", "The remaining notes are on the crystal's structure and ground state.", "In our tests on oxides of divalent Mn or Ni, the gap in r²SCAN with a U was mostly too narrow, by up to 1.8 eV.", "r²SCAN+U can choose the wrong magnetic order, or give one to a crystal that really has none."], "caution": "Some of these results are doubtful; see the notes after them.", "structure": {"cell": {"a": 4.588, "b": 8.366, "c": 8.923, "beta": 98.01}, "sites": [["Li", "2a", 0, 0, 0], ["Ni", "4f", 0.0357, 0.0694, 0.3366], ["P", "2e", 0.3322, 0.25, 0.8214], ["P", "2e", 0.4632, 0.25, 0.146], ["P", "2e", 0.6016, 0.25, 0.5347], ["O", "2e", 0.2931, 0.25, 0.4458], ["O", "2e", 0.5538, 0.25, 0.9758], ["O", "2e", 0.5681, 0.25, 0.7104], ["O", "2e", 0.7677, 0.25, 0.2398], ["O", "4f", 0.1593, 0.0977, 0.8123], ["O", "4f", 0.2292, 0.5969, 0.4869], ["O", "4f", 0.2886, 0.0982, 0.1602]], "relaxed_in": "r²SCAN+U (U = 2.4 eV on Ni)", "starting_structure": "a measured one from the Crystallography Open Database"}, "values": {"sites": {"Li": {"Vzz_1e21_V_per_m2": 0.29, "asymmetry": 0.54, "Vzz_axis": "at 87° to its shortest bond (to O)", "isotope": "7Li", "quadrupole_coupling_size_MHz": 0.281, "highest_NQR_line_MHz": 0.147}, "Ni": {"Vzz_1e21_V_per_m2": -1.09, "asymmetry": 0.94, "isotope": "61Ni", "quadrupole_coupling_size_MHz": 4.29, "highest_NQR_line_MHz": 2.44}, "P1": {"Vzz_1e21_V_per_m2": -6.03, "asymmetry": 0.48}, "P2": {"Vzz_1e21_V_per_m2": 6.53, "asymmetry": 0.11}, "P3": {"Vzz_1e21_V_per_m2": 6.31, "asymmetry": 0.01}, "O1": {"Vzz_1e21_V_per_m2": 9.87, "asymmetry": 0.38, "isotope": "17O", "quadrupole_coupling_size_MHz": 6.11, "highest_NQR_line_MHz": 1.78}, "O2": {"Vzz_1e21_V_per_m2": 12.2, "asymmetry": 0.67, "isotope": "17O", "quadrupole_coupling_size_MHz": 7.55, "highest_NQR_line_MHz": 2.11}, "O3": {"Vzz_1e21_V_per_m2": 14.3, "asymmetry": 0.28, "isotope": "17O", "quadrupole_coupling_size_MHz": 8.86, "highest_NQR_line_MHz": 2.62}, "O4": {"Vzz_1e21_V_per_m2": 9.87, "asymmetry": 0.48, "isotope": "17O", "quadrupole_coupling_size_MHz": 6.11, "highest_NQR_line_MHz": 1.76}, "O5": {"Vzz_1e21_V_per_m2": 9.39, "asymmetry": 0.58, "isotope": "17O", "quadrupole_coupling_size_MHz": 5.81, "highest_NQR_line_MHz": 1.65}, "O6": {"Vzz_1e21_V_per_m2": 9.77, "asymmetry": 0.64, "isotope": "17O", "quadrupole_coupling_size_MHz": 6.05, "highest_NQR_line_MHz": 1.7}, "O7": {"Vzz_1e21_V_per_m2": 8.81, "asymmetry": 0.48, "isotope": "17O", "quadrupole_coupling_size_MHz": 5.46, "highest_NQR_line_MHz": 1.57}}}, "ground_state": {"method": "r²SCAN+U", "program": "our DFT code", "energy_above_hull_meV_per_atom": 0, "magnetic_order": "antiferromagnetic"}, "notes_on_the_results": {"notes": ["Where the asymmetry is near 1, Vzz's sign and axis say little."]}, "run_times": {"this_property": ["Our DFT code, r²SCAN+U single point with electric field gradients (32 atoms, 126 k-points, spin-polarised): 78 s on 16 vCPUs (AMD EPYC)."]}}